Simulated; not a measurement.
{"formula": "TiAs2O7", "space_group": "C2/c", "property": "relaxed structure and formation energy", "method": {"name": "r²SCAN", "program": "dft", "known_error": "On oxides and halides in our tests, it missed measured formation enthalpies by 0.07 eV per atom and volumes by 1% on average. Its competing phases and elements may have used any of our builds. Put on one zero, their energies agreed within 0.13 meV per atom in nine of ten, but about one magnetic run in fifty ended in another state."}, "notes": ["A learned potential took the relaxation's first steps, and DFT finished it. No distortion of lower symmetry was looked for, except any that an order of spins or orbitals brings, so the crystal may be unstable against one.", "The hull is built from a list of measured and predicted phases of these elements, in the same method. Most of those were relaxed by a learned potential and then loosely by DFT, which in a few left the potential's cell as it was.", "In our tests the cohesive energies of 22 transition metals missed by 0.4 eV per atom on average, and a compound carries its elements' errors in proportion.", "A label such as O1 counts that element's sites, in the structure's order.", "The formation energy is relative to ω-Ti (lower in r²SCAN than its usual form), black As (not its usual form) and O₂ molecules.", "In a wide-gap oxide of Ti, V, Nb, Ta, Mo or W, the gap in r²SCAN is typically 0 to 15% below the measured edge of absorption, by our tests."], "structure": {"cell": {"a": 6.903, "b": 7.973, "c": 9.459, "beta": 103.96}, "sites": [["Ti", "4a", 0, 0, 0], ["As", "8f", 0.1945, 0.3664, 0.1988], ["O", "4e", 0, 0.4716, 0.25], ["O", "8f", 0.1059, 0.1817, 0.13], ["O", "8f", 0.1296, 0.1607, 0.6466], ["O", "8f", 0.2408, 0.0086, 0.9228]], "relaxed_in": "r²SCAN", "before_relaxation": {"source": "a measured one from the Crystallography Open Database", "space_group": "C2/c", "cell": {"a": 6.87, "b": 7.924, "c": 9.437, "beta": 104.07}, "sites": [["Ti", "4a", 0, 0, 0], ["As", "8f", 0.1943, 0.3672, 0.1985], ["O", "4e", 0, 0.4723, 0.25], ["O", "8f", 0.1064, 0.1811, 0.13], ["O", "8f", 0.1294, 0.1614, 0.6472], ["O", "8f", 0.2412, 0.0075, 0.9237]]}}, "values": {"formation_energy_eV_per_atom": -1.891, "energy_above_hull_meV_per_atom": 0, "cohesive_energy_eV_per_atom": 4.92, "band_gap_eV": 3.28, "gap_is_direct": false, "least_direct_gap_eV": 3.48, "density_g_per_cm3": 4.07, "volume_Å3_per_atom": 12.63, "magnetic_order": "none", "dimensions_of_bonding": 3, "is_polar": false, "nearest_neighbours_Å": {"As–O": 1.66, "Ti–O": 1.93}, "neighbours": {"Ti": "6 O (2 at 1.93, 2 at 1.94 and 2 at 1.97 Å) [TiO₆ octahedron]", "As": "4 O (1 at 1.66, 2 at 1.67 and 1 at 1.75 Å) [AsO₄ tetrahedron, angles 105 to 115°]", "O1": "2 As at 1.75 Å (123° apart)", "O2": "1 As at 1.67 Å and 1 Ti at 1.93 Å (As–O–Ti 164°)", "O3": "1 As at 1.67 Å and 1 Ti at 1.94 Å (As–O–Ti 131°)", "O4": "1 As at 1.66 Å and 1 Ti at 1.97 Å (As–O–Ti 132°)"}, "lowest_mixture_of_other_formulas": [{"formula": "As2O5", "space_group": "P2_12_12_1", "share_of_atoms": 0.7, "formation_energy_eV_per_atom": -1.209, "structure_is_from": "the Materials Project"}, {"formula": "TiO2", "space_group": "I4_1/amd", "share_of_atoms": 0.3, "formation_energy_eV_per_atom": -3.326, "structure_is_from": "the Materials Project"}], "energy_above_that_mixture_meV_per_atom": -47}, "measured": ["Measured at 298 K: a = 6.870 Å, b = 7.924 Å, c = 9.437 Å and β = 104.07° (European Journal of Solid State and Inorganic Chemistry 30, 761, 1993; COD 4030527). The relaxed volume is 1.4% larger. In the measured cell, the relaxed fractional coordinates put every atom within 0.02 Å of its measured place.", "Measured: volume 12.46 Å³/atom (298 K, diffraction)."], "notes_on_the_results": {"notes": ["Through its 6 O, Ti shares corners with 6 As. Through its 4 O, As shares corners with 3 Ti and 1 As (As–O–As 123°).", "The TiO₂ in the mixture lies 14 meV per atom below its usual form, which is in space group P4_2/mnm (COD 9001681).", "Another structure of this formula, a measured one (COD 4030526) in space group P2_1/c, lies 5 meV per atom below the crystal, which counts as a tie, and its volume is about 9% larger.", "The relaxed crystal is itself among the listed phases, one from the Materials Project, and the Materials Project or the COD lists a sample in its space group.", "No moments survive from a start with parallel spins.", "The band gap is indirect, from a point near k = (0.1, 0, 0.29) to the zone-boundary point k = (0, 1, 0). The least direct gap lies at Γ. Here k is in the reciprocal axes of the conventional cell."]}, "run_times": {"relaxation_and_ground_state": ["r²SCAN single point (20 atoms, 45 k-points, spin-polarised): 18 s on 4 vCPUs (AMD EPYC).", "r²SCAN single point (20 atoms, 144 k-points): 7 s on 16 vCPUs (AMD EPYC).", "r²SCAN relaxation (20 atoms, 45 k-points, 5 steps): 8 s on 16 vCPUs (AMD EPYC).", "r²SCAN single point with band energies, 2 runs (20 atoms, 45 k-points): 6 s (bands at 36 k-points) and 8 s (bands at 73 k-points) on 16 vCPUs (AMD EPYC).", "r²SCAN single point with band energies (20 atoms, 45 k-points, bands at 17 k-points): 12 s on 4 vCPUs (AMD EPYC).", "Together these used 9.7 vCPU-minutes."]}}